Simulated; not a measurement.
{"formula": "LaIn2SnTe4", "space_group": "P2/m", "property": "optical response and colour of a metal", "method": {"name": "r²SCAN+rVV10", "program": "dft", "known_error": "In our tests on 21 metals, its reflectance near 633 nm missed the measured one by 4 percentage points in the median, but by 19 to 28 in copper, TiN and AuAl₂, and in an earlier test by 38 in VN."}, "notes": ["The spectrum is that of independent particles, without local fields or spin–orbit coupling. The free electrons' damping isn't calculated, but taken as 0.1 eV. The transitions between bands are smeared by 0.1 eV, and their lifetimes, which would smooth peaks and dips, are left out.", "A reflectance is a flat surface's at normal incidence, and the colour is that of its mirror reflection in daylight. They and ε are means over polarisations. The film is free-standing and has that mean ε, and the sunlight is AM1.5G. The sphere is far smaller than the wavelength, and a value for a range is a mean over photon energy.", "r²SCAN+rVV10 misplaces the f levels of La, so the transitions from or to them are unreliable.", "The lowest plasmon is taken as the first energy at which ε₁ rises through zero with an ε₂ under 2, or under 5 if that zero is sharp. The strongest peak of energy loss can lie far higher. Over 8 eV ε₁ often grazes zero, so the plasmon can be many eV wide, and another zero could have counted. Its energy hasn't been tested against measurement."], "structure": {"cell": {"a": 7.899, "b": 4.46, "c": 7.996, "beta": 108.94}, "sites": [["La", "1a", 0, 0, 0], ["In", "1f", 0, 0.5, 0.5], ["In", "1g", 0.5, 0, 0.5], ["Sn", "1e", 0.5, 0.5, 0], ["Te", "2m", 0.2493, 0, 0.7521], ["Te", "2n", 0.2492, 0.5, 0.2457]], "relaxed_in": "r²SCAN+rVV10", "starting_structure": "a calculated one from the Alexandria database"}, "values": {"unscreened_plasma_energy_of_free_electrons_eV": 2.39, "least_unscreened_plasma_energy_over_polarisations_eV": 1.83, "polarisation_of_plasmon_and_onset": "in the direction in which the crystal conducts best", "lowest_plasmon_eV": 13.83, "interband_onset_eV": null, "reflectance_percent": {"450 nm": 49, "550 nm": 47, "633 nm": 48, "650 nm": 48}, "permittivity_at_633_nm": {"ε1": 13, "ε2": 19}, "interband_ε2": {"0.5 eV": 24, "0.75 eV": 14, "1 eV": 4.5, "1.25 eV": 3.6, "1.5 eV": 9.3, "2 eV": 19, "3 eV": 20, "5 eV": 6.3}, "colour_CIELAB": {"L*": 74, "a*": 3, "b*": -2, "C*": 4}, "sunlight_absorbed_by_an_opaque_piece_percent": 55, "daylight_through_a_10_nm_film_percent": 24, "width_of_hyperbolic_range_eV": 0.0, "absorption_of_a_small_sphere_in_water_um2_per_um3": {"400 to 700 nm": 10, "700 to 1350 nm": 3.4}, "mean_interband_ε2_from_800_to_2500_nm": 9.6}, "ground_state": {"method": "r²SCAN+rVV10", "program": "dft", "energy_above_hull_meV_per_atom": 114, "magnetic_order": "none"}, "notes_on_the_results": {"notes": ["The free electrons' plasma energy is 2.39 eV (2.7 along b, 2.6 at 48° from c and 1.8 at 29° from a). The plasmon is given for light polarised in the direction in which the crystal conducts best. That polarisation's ε₁ first rises through zero at 1.02 eV, but with an ε₂ of 6.8 that is too damped to count as a plasmon. The lowest zero that is sharp, or has little loss, is the plasmon at 13.83 eV.", "Up to 8 eV, the mean ε₂ of the transitions between bands has local peaks of 19 at 2.0 eV and 20 at 3.0 eV. For light polarised in the direction in which the crystal conducts best, the ε₂ of the transitions between bands is already over 1 at 0.3 eV, the lowest energy that is looked at, so no onset is given. A clear window, in which it stays under 1 just above the plasmon, is looked for only where the plasmon lies under 5 eV.", "At 633 nm, depending on the polarisation, the reflectance runs from 46 to 50%, a contrast of 3 points by the unrounded values.", "Between 0.5 and 5 eV, a small sphere of it in water absorbs with its most prominent peak at 0.95 eV, where its cross-section for each volume is 7.4 μm² per μm³ and ε is −2.4 + 9.4i for the polarisation that absorbs most. By 5 eV that cross-section has risen further, to 80. The sphere's plasmon needs ε₁ near −3.5 and a small ε₂.", "From 0.37 eV to 1.01 eV, ε₁ is negative for one polarisation and positive for another, and that is the widest of several such stretches. But to count as hyperbolic it has to be larger in size than ε₂ in both, and no such range is 0.05 eV wide. Within that stretch it comes nearest at 0.77 eV, where ε is −5.5 + 15i at 41° from c and 3.7 + 9.9i at 22° from a."]}, "run_times": {"this_property": ["r²SCAN+rVV10 single point with independent-particle optics (8 atoms, 240 k-points, 120-point k-mesh for the optics, 142 bands, k·p interpolation between the k-points): 34 s on 16 vCPUs (AMD EPYC)."]}}